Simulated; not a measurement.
{"series": "Ions by the loss of X from GeFX, in the gas", "what_changes": "the ligand X", "about": "These values are gathered from the members' own records, and the series may have further members that aren't given here. A pair of members is compared in the methods that have both. The methods disagree on it if two put it in opposite orders, each by more than any stated margin, and it's otherwise too close to tell if one is within that margin. Signs are counted likewise. A percentage is null where the mean size is within the margin. Agreement between methods doesn't show that they're right.", "quantities": [{"quantity": "the threshold at 0 K of dissociative attachment, with the electron on what is lost, in eV", "methods_and_checks": ["A threshold is the least energy that an electron has to bring for the parts at rest, with no barrier or resonance calculated, and a negative one means that the step gives out energy. Single points in PySCF, in a triple-zeta basis with diffuse functions (quadruple zeta for CCSD(T)), on ωB97X-D3(BJ) structures, with a shared spin–orbit shift and, unless the value is vertical, zero-point energy. A member may never have been made. Each ion has the lowest form that any start reached. Other isomers weren't searched for, and may lie lower. Thresholds of attachment aren't checked against measurements."], "members": [{"member": "e⁻ + GeHF → GeF + H⁻ (X = H)", "ωB97M-V": 2.04, "PBE0-D3(BJ)": 2.13, "r²SCAN-D4": 2.08, "B2GP-PLYP-D3(BJ)": 2.23, "CCSD(T)": 2.12}, {"member": "e⁻ + GeMeF → GeF + CH3⁻ (X = Me)", "ωB97M-V": 2.73, "PBE0-D3(BJ)": 2.8, "r²SCAN-D4": 2.74, "B2GP-PLYP-D3(BJ)": 2.78, "CCSD(T)": 2.73}, {"member": "e⁻ + GeF2 → GeF + F⁻ (X = F)", "ωB97M-V": 2.3, "PBE0-D3(BJ)": 2.28, "r²SCAN-D4": 2.36, "B2GP-PLYP-D3(BJ)": 2.27, "CCSD(T)": 2.32}, {"member": "e⁻ + GeFCl → GeF + Cl⁻ (X = Cl)", "ωB97M-V": 0.64, "PBE0-D3(BJ)": 0.7, "r²SCAN-D4": 0.71, "B2GP-PLYP-D3(BJ)": 0.68, "CCSD(T)": 0.67}, {"member": "e⁻ + GeFBr → GeF + Br⁻ (X = Br)", "ωB97M-V": 0.29, "PBE0-D3(BJ)": 0.37, "r²SCAN-D4": 0.38, "B2GP-PLYP-D3(BJ)": 0.37, "CCSD(T)": 0.3}, {"member": "e⁻ + GeFI → GeF + I⁻ (X = I)", "ωB97M-V": -0.16, "PBE0-D3(BJ)": -0.03, "r²SCAN-D4": -0.04, "B2GP-PLYP-D3(BJ)": -0.01, "CCSD(T)": -0.13}, {"member": "e⁻ + GeF(NH2) → GeF + NH2⁻ (X = NH2, amido)", "ωB97M-V": 3.19, "PBE0-D3(BJ)": 3.25, "r²SCAN-D4": 3.24, "B2GP-PLYP-D3(BJ)": 3.23, "CCSD(T)": 3.18}, {"member": "e⁻ + GeF(hmds) → GeF + hmds⁻ (X = hmds, bis(trimethylsilyl)amido)", "ωB97M-V": 1.43, "PBE0-D3(BJ)": 1.51, "r²SCAN-D4": 1.44, "B2GP-PLYP-D3(BJ)": 1.59}, {"member": "e⁻ + GeF(OH) → GeF + OH⁻ (X = OH, hydroxo)", "ωB97M-V": 2.9, "PBE0-D3(BJ)": 2.92, "r²SCAN-D4": 2.94, "B2GP-PLYP-D3(BJ)": 2.88, "CCSD(T)": 2.88}, {"member": "e⁻ + GeF(dmamp) → GeF + dmamp⁻ (X = dmamp, 1-dimethylamino-2-methyl-2-propoxo)", "ωB97M-V": 2.8, "PBE0-D3(BJ)": 2.78, "r²SCAN-D4": 2.76, "B2GP-PLYP-D3(BJ)": 2.92}], "agreement": {"margin": 0.05, "all methods": {"on_each_member's_sign": {"agree": 9, "disagree": 0, "too_close_to_tell": 1}, "on_each_pair's_order": {"agree": 42, "disagree": 0, "too_close_to_tell": 3}}, "PBE0-D3(BJ) against ωB97M-V": {"on_each_member's_sign": {"agree": 9, "disagree": 0, "too_close_to_tell": 1}, "on_each_pair's_order": {"agree": 44, "disagree": 0, "too_close_to_tell": 1}, "mean_difference": 0.055, "mean_absolute_difference_as_percent_of_the_mean_size": 3.4, "mean_absolute_difference_in_changes_between_members_as_percent_of_their_mean_size": 3.9}, "r²SCAN-D4 against ωB97M-V": {"on_each_member's_sign": {"agree": 9, "disagree": 0, "too_close_to_tell": 1}, "on_each_pair's_order": {"agree": 44, "disagree": 0, "too_close_to_tell": 1}, "mean_difference": 0.045, "mean_absolute_difference_as_percent_of_the_mean_size": 2.9, "mean_absolute_difference_in_changes_between_members_as_percent_of_their_mean_size": 3.7}, "B2GP-PLYP-D3(BJ) against ωB97M-V": {"on_each_member's_sign": {"agree": 9, "disagree": 0, "too_close_to_tell": 1}, "on_each_pair's_order": {"agree": 43, "disagree": 0, "too_close_to_tell": 2}, "mean_difference": 0.078, "mean_absolute_difference_as_percent_of_the_mean_size": 4.8, "mean_absolute_difference_in_changes_between_members_as_percent_of_their_mean_size": 6.4}, "CCSD(T) against ωB97M-V": {"on_each_member's_sign": {"agree": 8, "disagree": 0}, "on_each_pair's_order": {"agree": 28, "disagree": 0}, "mean_difference": 0.0175, "mean_absolute_difference_as_percent_of_the_mean_size": 1.4, "mean_absolute_difference_in_changes_between_members_as_percent_of_their_mean_size": 2.3}}}, {"quantity": "the threshold at 0 K of dissociative ionisation, in eV", "methods_and_checks": ["A threshold is the least energy that an electron has to bring for the parts at rest, with no barrier or resonance calculated, and a negative one means that the step gives out energy. Single points in PySCF, in a triple-zeta basis with diffuse functions (quadruple zeta for CCSD(T)), on ωB97X-D3(BJ) structures, with a shared spin–orbit shift and, unless the value is vertical, zero-point energy. A member may never have been made. Each ion has the lowest form that any start reached. Other isomers weren't searched for, and may lie lower. The check that follows covers only the members that are marked as within it. On 16 measured thresholds of dissociative ionisation (of halomethanes, three hydrides and three carbonyls), ωB97M-V is off by a mean of 0.25 eV (2.1%), which passes the limit of 3% that was set beforehand, as do its trends."], "members": [{"member": "e⁻ + GeHF → GeF⁺ + H + 2 e⁻ (X = H)", "ωB97M-V": 10.23, "PBE0-D3(BJ)": 10.28, "r²SCAN-D4": 10.39, "B2GP-PLYP-D3(BJ)": 10.21, "CCSD(T)": 10.34}, {"member": "e⁻ + GeMeF → GeF⁺ + CH3 + 2 e⁻ (X = Me)", "ωB97M-V": 10.21, "PBE0-D3(BJ)": 10.29, "r²SCAN-D4": 10.24, "B2GP-PLYP-D3(BJ)": 10.21, "CCSD(T)": 10.28}, {"member": "e⁻ + GeF2 → GeF⁺ + F + 2 e⁻ (X = F)", "ωB97M-V": 13.06, "PBE0-D3(BJ)": 13.07, "r²SCAN-D4": 13.28, "B2GP-PLYP-D3(BJ)": 13.1, "CCSD(T)": 13.16}, {"member": "e⁻ + GeFCl → GeF⁺ + Cl + 2 e⁻ (X = Cl)", "ωB97M-V": 11.65, "PBE0-D3(BJ)": 11.79, "r²SCAN-D4": 11.92, "B2GP-PLYP-D3(BJ)": 11.66, "CCSD(T)": 11.68}, {"member": "e⁻ + GeFBr → GeF⁺ + Br + 2 e⁻ (X = Br)", "ωB97M-V": 10.95, "PBE0-D3(BJ)": 11.2, "r²SCAN-D4": 11.34, "B2GP-PLYP-D3(BJ)": 11.07, "CCSD(T)": 11.05}, {"member": "e⁻ + GeFI → GeF⁺ + I + 2 e⁻ (X = I)", "ωB97M-V": 10.19, "PBE0-D3(BJ)": 10.5, "r²SCAN-D4": 10.6, "B2GP-PLYP-D3(BJ)": 10.37, "CCSD(T)": 10.3}, {"member": "e⁻ + GeF(NH2) → GeF⁺ + NH2 + 2 e⁻ (X = NH2, amido)", "ωB97M-V": 11.29, "PBE0-D3(BJ)": 11.36, "r²SCAN-D4": 11.4, "B2GP-PLYP-D3(BJ)": 11.35, "CCSD(T)": 11.4}, {"member": "e⁻ + GeF(hmds) → GeF⁺ + hmds + 2 e⁻ (X = hmds, bis(trimethylsilyl)amido)", "ωB97M-V": 11.46, "PBE0-D3(BJ)": 11.51, "r²SCAN-D4": 11.52, "B2GP-PLYP-D3(BJ)": 11.68}, {"member": "e⁻ + GeF(OH) → GeF⁺ + OH + 2 e⁻ (X = OH, hydroxo)", "ωB97M-V": 12.03, "PBE0-D3(BJ)": 12.06, "r²SCAN-D4": 12.19, "B2GP-PLYP-D3(BJ)": 12.09, "CCSD(T)": 12.15}, {"member": "e⁻ + GeF(dmamp) → GeF⁺ + dmamp + 2 e⁻ (X = dmamp, 1-dimethylamino-2-methyl-2-propoxo)", "ωB97M-V": 12.16, "PBE0-D3(BJ)": 12.08, "r²SCAN-D4": 12.08, "B2GP-PLYP-D3(BJ)": 12.43}], "agreement": {"margin": 0.05, "all methods": {"on_each_member's_sign": {"agree": 10, "disagree": 0}, "on_each_pair's_order": {"agree": 40, "disagree": 1, "too_close_to_tell": 4}}, "PBE0-D3(BJ) against ωB97M-V": {"on_each_member's_sign": {"agree": 10, "disagree": 0}, "on_each_pair's_order": {"agree": 41, "disagree": 0, "too_close_to_tell": 4}, "mean_difference": 0.091, "mean_absolute_difference_as_percent_of_the_mean_size": 0.9, "mean_absolute_difference_in_changes_between_members_as_percent_of_their_mean_size": 11.5}, "r²SCAN-D4 against ωB97M-V": {"on_each_member's_sign": {"agree": 10, "disagree": 0}, "on_each_pair's_order": {"agree": 41, "disagree": 1, "too_close_to_tell": 3}, "mean_difference": 0.173, "mean_absolute_difference_as_percent_of_the_mean_size": 1.7, "mean_absolute_difference_in_changes_between_members_as_percent_of_their_mean_size": 16.4}, "B2GP-PLYP-D3(BJ) against ωB97M-V": {"on_each_member's_sign": {"agree": 10, "disagree": 0}, "on_each_pair's_order": {"agree": 41, "disagree": 0, "too_close_to_tell": 4}, "mean_difference": 0.094, "mean_absolute_difference_as_percent_of_the_mean_size": 0.9, "mean_absolute_difference_in_changes_between_members_as_percent_of_their_mean_size": 10.3}, "CCSD(T) against ωB97M-V": {"on_each_member's_sign": {"agree": 8, "disagree": 0}, "on_each_pair's_order": {"agree": 25, "disagree": 0, "too_close_to_tell": 3}, "mean_difference": 0.0938, "mean_absolute_difference_as_percent_of_the_mean_size": 0.8, "mean_absolute_difference_in_changes_between_members_as_percent_of_their_mean_size": 2.6}}}, {"quantity": "the threshold at 0 K of dissociative attachment, with the electron on what remains, in eV", "methods_and_checks": ["A threshold is the least energy that an electron has to bring for the parts at rest, with no barrier or resonance calculated, and a negative one means that the step gives out energy. Single points in PySCF, in a triple-zeta basis with diffuse functions (quadruple zeta for CCSD(T)), on ωB97X-D3(BJ) structures, with a shared spin–orbit shift and, unless the value is vertical, zero-point energy. A member may never have been made. Each ion has the lowest form that any start reached. Other isomers weren't searched for, and may lie lower. Thresholds of attachment aren't checked against measurements."], "members": [{"member": "e⁻ + GeHF → GeF⁻ + H (X = H)", "ωB97M-V": 1.9, "PBE0-D3(BJ)": 1.67, "r²SCAN-D4": 1.63, "B2GP-PLYP-D3(BJ)": 1.82, "CCSD(T)": 1.87}, {"member": "e⁻ + GeMeF → GeF⁻ + CH3 (X = Me)", "ωB97M-V": 1.88, "PBE0-D3(BJ)": 1.69, "r²SCAN-D4": 1.48, "B2GP-PLYP-D3(BJ)": 1.81, "CCSD(T)": 1.82}, {"member": "e⁻ + GeF2 → GeF⁻ + F (X = F)", "ωB97M-V": 4.73, "PBE0-D3(BJ)": 4.46, "r²SCAN-D4": 4.53, "B2GP-PLYP-D3(BJ)": 4.7, "CCSD(T)": 4.7}, {"member": "e⁻ + GeFCl → GeF⁻ + Cl (X = Cl)", "ωB97M-V": 3.32, "PBE0-D3(BJ)": 3.18, "r²SCAN-D4": 3.16, "B2GP-PLYP-D3(BJ)": 3.27, "CCSD(T)": 3.22}, {"member": "e⁻ + GeFBr → GeF⁻ + Br (X = Br)", "ωB97M-V": 2.62, "PBE0-D3(BJ)": 2.59, "r²SCAN-D4": 2.59, "B2GP-PLYP-D3(BJ)": 2.68, "CCSD(T)": 2.59}, {"member": "e⁻ + GeFI → GeF⁻ + I (X = I)", "ωB97M-V": 1.86, "PBE0-D3(BJ)": 1.89, "r²SCAN-D4": 1.84, "B2GP-PLYP-D3(BJ)": 1.98, "CCSD(T)": 1.84}, {"member": "e⁻ + GeF(NH2) → GeF⁻ + NH2 (X = NH2, amido)", "ωB97M-V": 2.96, "PBE0-D3(BJ)": 2.75, "r²SCAN-D4": 2.65, "B2GP-PLYP-D3(BJ)": 2.95, "CCSD(T)": 2.93}, {"member": "e⁻ + GeF(hmds) → GeF⁻ + hmds (X = hmds, bis(trimethylsilyl)amido)", "ωB97M-V": 3.13, "PBE0-D3(BJ)": 2.9, "r²SCAN-D4": 2.76, "B2GP-PLYP-D3(BJ)": 3.29}, {"member": "e⁻ + GeF(OH) → GeF⁻ + OH (X = OH, hydroxo)", "ωB97M-V": 3.7, "PBE0-D3(BJ)": 3.45, "r²SCAN-D4": 3.43, "B2GP-PLYP-D3(BJ)": 3.7, "CCSD(T)": 3.69}, {"member": "e⁻ + GeF(dmamp) → GeF⁻ + dmamp (X = dmamp, 1-dimethylamino-2-methyl-2-propoxo)", "ωB97M-V": 3.82, "PBE0-D3(BJ)": 3.47, "r²SCAN-D4": 3.32, "B2GP-PLYP-D3(BJ)": 4.03}], "agreement": {"margin": 0.05, "all methods": {"on_each_member's_sign": {"agree": 10, "disagree": 0}, "on_each_pair's_order": {"agree": 40, "disagree": 1, "too_close_to_tell": 4}}, "PBE0-D3(BJ) against ωB97M-V": {"on_each_member's_sign": {"agree": 10, "disagree": 0}, "on_each_pair's_order": {"agree": 41, "disagree": 0, "too_close_to_tell": 4}, "mean_difference": -0.187, "mean_absolute_difference_as_percent_of_the_mean_size": 6.5, "mean_absolute_difference_in_changes_between_members_as_percent_of_their_mean_size": 11.4}, "r²SCAN-D4 against ωB97M-V": {"on_each_member's_sign": {"agree": 10, "disagree": 0}, "on_each_pair's_order": {"agree": 41, "disagree": 1, "too_close_to_tell": 3}, "mean_difference": -0.253, "mean_absolute_difference_as_percent_of_the_mean_size": 8.5, "mean_absolute_difference_in_changes_between_members_as_percent_of_their_mean_size": 16.4}, "B2GP-PLYP-D3(BJ) against ωB97M-V": {"on_each_member's_sign": {"agree": 10, "disagree": 0}, "on_each_pair's_order": {"agree": 41, "disagree": 0, "too_close_to_tell": 4}, "mean_difference": 0.031, "mean_absolute_difference_as_percent_of_the_mean_size": 2.6, "mean_absolute_difference_in_changes_between_members_as_percent_of_their_mean_size": 10.6}, "CCSD(T) against ωB97M-V": {"on_each_member's_sign": {"agree": 8, "disagree": 0}, "on_each_pair's_order": {"agree": 25, "disagree": 0, "too_close_to_tell": 3}, "mean_difference": -0.0387, "mean_absolute_difference_as_percent_of_the_mean_size": 1.3, "mean_absolute_difference_in_changes_between_members_as_percent_of_their_mean_size": 2.5}}}]}